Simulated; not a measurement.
{"material": "amorphous SiO₂/largely crystalline HfO₂ with an oxide layer of 50% Dy and 50% Sr", "family": "dipole layers between amorphous silica and largely crystalline hafnia", "design": {"dopant": "Dy", "codopant": "Sr", "share": 50}, "added_cations_1e14_per_cm2": {"Dy": 3.63, "Sr": 3.63}, "method": "Learned potentials made this structure. NEP89 quenched the two films, and PET-MAD relaxed them, and then, with every mass set to 25 u, melted the middle of the stack at 5000 K, held it at 3200 K for 4.5 ps, cooled it to 1400 K in 9 ps and then to 100 K, and relaxed it. r²SCAN in our DFT code at 500 eV (PAW, Γ point, dipole correction) then relaxed it for up to 12 steps, towards 0.12 eV/Å. Atoms tagged 0 stayed where the potentials put them, and those tagged 2 moved as one body. The undoped stacks' and crystalline oxides' values were calculated beforehand in our DFT code, with the same PAW files. A threshold shift is the vacuum step of a blank, which is the same stack with a layer of HfO₂, less this stack's. The learned potential is poor for open 4f shells, so it melted Y in place of Dy, and only the DFT relaxation tells the two apart. There Dy is trivalent, with its 4f electrons held in the core, so their levels are left out of the gap.", "check_against_measurements": "This method missed its check: for six elements, differences between mean shifts were 0.32 V off, where 0.25 was allowed and predicting no change gives 0.44. That supports a large change's direction, and not its size. The other quantities are unchecked. Measured with Dy alone, in other stacks: about −0.25 V from a 1 nm cap, of which an unknown share reached the interface (Van Elshocht et al., Journal of Vacuum Science and Technology B 27, 209, 2009). Measured with Sr alone, in other stacks: the most negative of five caps of unknown dose (Kirsch et al., Applied Physics Letters, 2008), whose shifts were 0.25 to 0.6 V in size (Sivasubramani et al., VLSI Symposium 2007).", "limits": "There is no silicon channel, gate metal or fixed charge, and the layer was put at the interface by hand. The potentials have no explicit long-range electrostatics. PET-MAD's energies favour large dipoles more than r²SCAN's do, so it probably exaggerates differences between layers. The slab's free faces can set its gap. The melt's height is fixed by an assumed volume for each oxide, which the added thickness mostly repeats.", "note": "This is one small glass. Its step scatters from glass to glass by 0.6 to 1.2 V, depending on the layer, so only the mean of many is a prediction. A state's shares are as our DFT code divides it among the atoms, and another division would give other shares.", "caution": "Some of these results are doubtful; see the notes after them.", "zero_of_the_shifts": "The blank only adds HfO₂ to HfO₂, which should shift nothing, yet its vacuum step lies 0.26 ± 0.05 V from that of the stack with no layer, for an unknown cause. So the zero of these shifts is unsure by about that much, and those from the blank were mostly more negative than the measured ones.", "threshold_shift_of_all_cells_V": {"mean": -0.905, "standard_error": 0.085, "cells": 127, "mean_from_the_stack_with_no_layer": -0.65}, "r2SCAN": {"vacuum_step_hafnia_less_silica_eV": -0.062, "slab_gap_eV": 3.923, "highest_filled_state_shares": {"O": 0.95, "Si": 0.0, "Hf": 0.04, "Sr": 0.0, "Dy": 0.0}, "lowest_empty_state_shares": {"O": 0.66, "Si": 0.17, "Hf": 0.04, "Sr": 0.07, "Dy": 0.05}, "threshold_shift_V": -1.352, "largest_force_left_eV_per_angstrom": 0.17, "dopants": {"Dy": {"effective_coordination_number": 5.05, "oxygen_bond_angstrom": 2.231, "share_of_its_oxygens_on_Si": 0.5, "share_of_its_oxygens_on_Hf": 0.61}, "Sr": {"effective_coordination_number": 4.3, "oxygen_bond_angstrom": 2.46, "share_of_its_oxygens_on_Si": 0.62, "share_of_its_oxygens_on_Hf": 0.5}}, "Si_O_Si_bridges": 40, "oxygens_on_one_Si": 16, "O_O_bonds": 0}, "structure_from_the_learned_potentials": {"cell_angstrom": [10.5, 10.5, 29.0], "elements": "O O O O O Si Si O Si Si Si O Si Si O O O Si O Si Si O O Si Si Si O O O O O Si O O O O O O O O Si O O O Si O O O O O O O O Si O O O Si Si O Si Si Si O Si O Si O O O O O Hf O O O Hf O Hf O O O O O O O Hf O O O Hf Hf O O O O Hf O O O O O O Hf Hf O Hf O Hf O O Hf O O Hf Hf O O Hf O Hf O Hf O Hf O Hf O O Hf O Hf O O Hf O O O O O O O Hf Hf Sr O O Dy Dy O Sr O Sr Dy O O O Sr O O O Dy", "tags": "101011000000111100101101001100010011001110100001010111001011010010110110211222221212112212212221212111111112222111222112211211122212121221211211111111111111111111", "positions_angstrom": [[1.476, 9.951, 10.958], [6.463, 9.793, 5.21], [6.78, 4.64, 12.333], [7.145, 3.904, 5.591], [4.464, 5.787, 11.461], [9.265, 0.787, 8.92], [5.062, 9.721, 6.048], [4.737, 3.018, 6.134], [2.286, 0.317, 6.128], [1.471, 7.931, 7.396], [6.609, 5.971, 8.483], [3.157, 4.156, 7.864], [3.053, 6.648, 11.229], [8.574, 2.095, 15.289], [1.167, 8.166, 8.976], [10.177, 5.794, 16.447], [5.326, 6.929, 8.108], [5.747, 4.28, 6.326], [3.803, 6.896, 17.681], [3.699, 2.698, 7.324], [0.432, 8.943, 10.189], [3.435, 8.256, 10.843], [3.79, 0.089, 5.492], [3.776, 5.763, 18.85], [8.681, 3.822, 6.159], [6.807, 9.943, 8.477], [9.774, 9.95, 9.643], [5.487, 9.552, 12.335], [4.597, 8.189, 5.938], [6.177, 4.528, 7.876], [0.676, 4.201, 8.503], [4.03, 2.211, 10.092], [8.748, 3.639, 7.778], [8.982, 10.395, 5.271], [9.784, 2.701, 16.201], [6.675, 5.693, 10.079], [1.889, 9.407, 6.839], [8.011, 6.479, 7.762], [9.706, 2.142, 9.721], [7.633, 0.817, 8.837], [2.184, 4.372, 9.162], [4.516, 2.015, 8.542], [4.934, 9.315, 15.03], [9.978, 0.842, 7.487], [9.97, 1.032, 5.871], [5.452, 10.163, 7.587], [8.366, 7.775, 5.448], [2.634, 3.095, 10.143], [2.732, 6.909, 7.144], [5.007, 1.169, 13.979], [0.962, 0.732, 5.263], [3.141, 9.947, 12.979], [5.183, 3.251, 10.798], [3.058, 9.795, 11.34], [9.45, 2.54, 5.512], [2.49, 1.681, 7.001], [10.251, 7.956, 11.254], [7.912, 9.303, 5.789], [6.866, 9.393, 11.479], [6.529, 9.166, 9.863], [9.066, 6.73, 6.503], [5.69, 4.816, 11.154], [4.341, 6.862, 6.799], [4.889, 5.607, 5.894], [4.658, 10.132, 13.602], [9.337, 5.275, 5.821], [9.728, 3.689, 9.086], [7.79, 0.172, 11.723], [0.046, 7.358, 6.833], [2.413, 5.777, 9.933], [9.23, 4.532, 10.342], [7.828, 9.237, 7.423], [9.722, 9.397, 22.25], [4.773, 5.946, 20.132], [9.935, 4.11, 18.358], [0.335, 0.647, 21.971], [7.054, 7.646, 23.341], [5.902, 2.397, 23.78], [4.463, 2.395, 22.261], [3.094, 9.388, 23.723], [5.196, 9.334, 20.18], [0.65, 5.897, 23.786], [10.327, 5.948, 20.178], [5.903, 5.9, 23.78], [2.453, 0.58, 18.179], [10.036, 2.336, 20.104], [7.054, 4.148, 23.346], [3.093, 5.892, 23.734], [5.897, 8.383, 17.803], [0.336, 4.145, 21.974], [9.719, 2.397, 22.253], [8.56, 5.737, 17.737], [3.057, 0.645, 21.775], [5.583, 4.145, 21.965], [3.094, 2.387, 23.739], [7.628, 9.987, 19.266], [9.721, 5.897, 22.249], [4.526, 4.371, 18.326], [0.65, 2.394, 23.79], [7.766, 1.311, 16.5], [4.836, 2.451, 20.082], [2.025, 2.371, 19.97], [7.452, 3.972, 17.864], [1.066, 0.539, 19.72], [0.692, 4.114, 16.439], [7.244, 5.998, 19.392], [7.305, 5.21, 14.37], [5.584, 7.643, 21.955], [4.465, 5.893, 22.26], [3.06, 7.633, 21.775], [8.341, 2.401, 23.718], [6.93, 8.116, 19.43], [2.278, 9.309, 20.036], [7.381, 6.225, 16.142], [1.802, 7.642, 23.36], [1.801, 4.142, 23.366], [8.31, 4.147, 21.761], [4.152, 2.382, 16.442], [3.519, 2.32, 18.378], [8.31, 0.651, 21.761], [7.051, 0.648, 23.344], [8.618, 7.765, 18.168], [9.894, 9.15, 17.433], [8.341, 9.398, 23.711], [6.242, 4.199, 19.531], [10.149, 0.609, 18.13], [6.216, 0.689, 19.902], [3.058, 4.135, 21.782], [0.651, 9.395, 23.787], [4.467, 9.393, 22.252], [5.071, 0.646, 18.227], [1.803, 0.643, 23.362], [9.055, 1.329, 13.989], [0.338, 7.648, 21.966], [8.898, 2.321, 18.346], [5.903, 9.397, 23.774], [8.342, 5.901, 23.713], [5.356, 5.624, 14.575], [8.312, 7.645, 21.759], [10.255, 9.297, 20.151], [7.345, 2.35, 19.649], [5.581, 0.647, 21.959], [0.929, 4.102, 19.765], [1.042, 7.678, 19.914], [3.899, 3.633, 14.387], [7.574, 8.084, 12.088], [7.584, 3.297, 14.74], [5.337, 7.234, 16.048], [8.713, 6.381, 11.422], [1.008, 8.185, 17.971], [9.424, 9.6, 13.247], [1.75, 4.501, 14.897], [8.136, 2.451, 11.953], [5.619, 0.886, 16.108], [3.802, 0.705, 10.731], [2.248, 5.795, 19.455], [9.993, 8.926, 15.529], [0.701, 6.724, 14.368], [1.963, 3.697, 17.891], [2.157, 6.593, 12.514], [8.969, 5.929, 13.496], [3.748, 9.256, 18.49]]}, "structure_after_r2SCAN": {"cell_angstrom": [10.5, 10.5, 29.0], "elements": "O O O O O Si Si O Si Si Si O Si Si O O O Si O Si Si O O Si Si Si O O O O O Si O O O O O O O O Si O O O Si O O O O O O O O Si O O O Si Si O Si Si Si O Si O Si O O O O O Hf O O O Hf O Hf O O O O O O O Hf O O O Hf Hf O O O O Hf O O O O O O Hf Hf O Hf O Hf O O Hf O O Hf Hf O O Hf O Hf O Hf O Hf O Hf O O Hf O Hf O O Hf O O O O O O O Hf Hf Sr O O Dy Dy O Sr O Sr Dy O O O Sr O O O Dy", "tags": "101011000000111100101101001100010011001110100001010111001011010010110110211222221212112212212221212111111112222111222112211211122212121221211211111111111111111111", "positions_angstrom": [[1.489, 9.906, 10.947], [6.463, 9.793, 5.21], [6.789, 4.622, 12.302], [7.145, 3.904, 5.591], [4.484, 5.806, 11.429], [9.274, 0.776, 8.923], [5.062, 9.721, 6.048], [4.737, 3.018, 6.134], [2.286, 0.317, 6.128], [1.471, 7.931, 7.396], [6.609, 5.971, 8.483], [3.157, 4.156, 7.864], [3.132, 6.743, 11.104], [8.947, 2.129, 14.955], [1.173, 8.154, 8.966], [10.59, 6.063, 16.129], [5.326, 6.929, 8.108], [5.747, 4.28, 6.326], [4.125, 7.218, 17.1], [3.699, 2.698, 7.324], [0.44, 8.911, 10.181], [3.536, 8.323, 10.657], [3.79, 0.089, 5.492], [4.208, 6.153, 18.337], [8.681, 3.822, 6.159], [6.807, 9.943, 8.477], [9.781, 9.945, 9.664], [5.447, 9.499, 12.254], [4.597, 8.189, 5.938], [6.177, 4.528, 7.876], [0.676, 4.201, 8.503], [4.023, 2.232, 10.084], [8.748, 3.639, 7.778], [8.982, 10.395, 5.271], [10.024, 3.046, 15.73], [6.689, 5.716, 10.069], [1.889, 9.407, 6.839], [8.011, 6.479, 7.762], [9.731, 2.135, 9.7], [7.641, 0.815, 8.831], [2.187, 4.383, 9.154], [4.516, 2.015, 8.542], [5.087, 9.662, 14.935], [9.978, 0.842, 7.487], [9.97, 1.032, 5.871], [5.452, 10.163, 7.587], [8.366, 7.775, 5.448], [2.624, 3.11, 10.134], [2.732, 6.909, 7.144], [5.06, 1.348, 13.549], [0.962, 0.732, 5.263], [3.155, 9.97, 12.918], [5.165, 3.287, 10.765], [3.091, 9.8, 11.279], [9.45, 2.54, 5.512], [2.49, 1.681, 7.001], [10.256, 7.908, 11.223], [7.912, 9.303, 5.789], [6.856, 9.387, 11.458], [6.545, 9.142, 9.84], [9.066, 6.73, 6.503], [5.717, 4.834, 11.131], [4.341, 6.862, 6.799], [4.889, 5.607, 5.894], [4.685, 10.29, 13.458], [9.337, 5.275, 5.821], [9.733, 3.682, 9.075], [7.711, 0.213, 11.697], [0.046, 7.358, 6.833], [2.461, 5.803, 9.873], [9.197, 4.522, 10.306], [7.828, 9.237, 7.423], [10.278, 9.704, 21.692], [5.252, 6.508, 19.54], [10.366, 4.335, 17.915], [0.891, 0.954, 21.413], [7.61, 7.954, 22.783], [6.458, 2.704, 23.222], [5.019, 2.702, 21.703], [3.65, 9.696, 23.165], [5.611, 9.662, 19.645], [1.206, 6.204, 23.228], [10.726, 6.227, 19.576], [6.459, 6.207, 23.222], [2.959, 0.908, 17.634], [10.559, 2.604, 19.601], [7.61, 4.455, 22.788], [3.649, 6.199, 23.176], [6.326, 8.45, 17.473], [0.892, 4.452, 21.416], [10.275, 2.704, 21.695], [9.042, 5.985, 17.475], [3.613, 0.952, 21.218], [6.139, 4.452, 21.407], [3.65, 2.694, 23.181], [8.085, 10.154, 18.69], [10.277, 6.204, 21.691], [4.924, 4.714, 17.922], [1.206, 2.701, 23.232], [8.335, 1.252, 16.202], [5.331, 2.708, 19.531], [2.534, 2.677, 19.456], [7.855, 4.197, 17.332], [1.575, 0.818, 19.166], [1.03, 4.363, 15.976], [7.707, 6.106, 19.123], [7.492, 5.083, 14.447], [6.14, 7.95, 21.397], [5.021, 6.2, 21.702], [3.616, 7.94, 21.217], [8.897, 2.708, 23.16], [7.243, 8.184, 19.159], [2.713, 9.505, 19.324], [7.766, 6.435, 15.89], [2.358, 7.949, 22.802], [2.357, 4.449, 22.808], [8.866, 4.454, 21.204], [4.624, 2.826, 15.96], [3.976, 2.645, 17.866], [8.866, 0.958, 21.203], [7.607, 0.955, 22.786], [8.958, 7.918, 17.999], [9.816, 9.572, 17.166], [8.897, 9.705, 23.153], [6.684, 4.384, 19.023], [10.654, 0.952, 17.642], [6.709, 0.908, 19.314], [3.614, 4.442, 21.224], [1.207, 9.702, 23.23], [5.023, 9.7, 21.694], [5.594, 0.952, 17.636], [2.359, 0.95, 22.804], [9.484, 1.541, 13.59], [0.894, 7.955, 21.408], [9.371, 2.562, 17.911], [6.459, 9.704, 23.216], [8.898, 6.208, 23.155], [5.648, 5.71, 14.458], [8.868, 7.952, 21.201], [10.687, 9.666, 19.615], [7.83, 2.6, 19.19], [6.137, 0.954, 21.401], [1.429, 4.39, 19.244], [1.36, 7.997, 19.211], [4.059, 3.928, 13.902], [7.603, 8.108, 12.07], [7.589, 3.02, 14.52], [5.787, 7.538, 15.644], [8.686, 6.354, 11.431], [1.026, 8.545, 17.365], [9.554, 9.777, 12.993], [1.941, 4.751, 14.376], [8.102, 2.515, 11.819], [6.073, 1.382, 15.548], [3.789, 0.728, 10.69], [2.684, 6.113, 18.941], [9.724, 9.192, 15.265], [0.74, 7.058, 14.115], [2.387, 3.976, 17.354], [2.253, 6.845, 12.38], [9.052, 5.752, 13.4], [4.272, 9.575, 17.85]]}, "notes_on_the_results": {"known_limit": "Where our DFT code holds a lanthanide's 4f shell in the core, it uses pslibrary's PAW files with an added f projector. That projector was set by agreement with VASP, so a repeat in VASP isn't wholly independent. "}, "run_times": ["melt and quench of 2 cells with the learned potential PET-MAD, 64 runs (162 atoms): 2,756 to 5,917 s each on 4 vCPUs (AMD EPYC, Intel Xeon).", "r²SCAN relaxation in our DFT code, 128 runs (162 atoms): 117 to 657 s each on 16 vCPUs (AMD EPYC, Intel Xeon).", "HSE06 single point in our DFT code, 3 runs (162 atoms): 577 to 1,061 s each on 16 vCPUs (AMD EPYC, Intel Xeon)."]}